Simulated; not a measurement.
{"formula": "Hf3IrCu2", "space_group": "P-3m1", "property": "plasma frequency and Fermi velocity", "method": {"name": "r²SCAN", "program": "The DFT code and BoltzTraP2 26.3.1", "known_error": "In our tests on 28 metals, its plasma frequencies missed the measured ones by 13% in the median and were mostly too high, most of all in the magnets Fe and FeSn, at 1.7 and 2.6 times the measured."}, "notes": ["BoltzTraP2 interpolated the bands from 606 irreducible k-points. The sums over the Fermi surface are at 300 K, without spin–orbit coupling. The plasma frequency is Drude's, unscreened. All electrons are taken to have one mean free path λ, which isn't calculated. Correlations that make electrons heavier are left out."], "structure": {"cell": {"a": 4.566, "c": 5.638}, "sites": [["Hf", "1a", 0, 0, 0], ["Hf", "2d", "1/3", "2/3", 0.3345], ["Ir", "1b", 0, 0, 0.5], ["Cu", "2d", "1/3", "2/3", 0.8513]], "relaxed_in": "r²SCAN", "starting_structure": "a calculated one from the Alexandria database"}, "values": {"plasma_frequency_eV": 3.0, "rms_fermi_velocity_1e5_m_per_s": 2.83, "resistivity_times_mean_free_path_1e-16_ohm_m2": 17.3, "lowest_plasma_frequency_eV": 2.83, "highest_plasma_frequency_eV": 3.33, "resistivity_times_mean_free_path_along_best_axis_1e-16_ohm_m2": 14.2, "resistivity_times_mean_free_path_along_worst_axis_1e-16_ohm_m2": 19.4}, "ground_state": {"method": "r²SCAN", "program": "dft", "energy_above_hull_meV_per_atom": 29, "magnetic_order": "none"}, "notes_on_the_results": {"notes": ["The plasma frequency is 2.83 eV in the ab plane and 3.33 along c, with a root mean square of 3.00. On their own k-mesh, these sums have 0.73 states per eV and atom at the Fermi level.", "The resistivity times λ is 19.4 × 10⁻¹⁶ Ω m² in the ab plane and 14.2 along c, with a harmonic mean of 17.3."]}, "run_times": {"this_property": ["r²SCAN single point with band energies, 4 runs (6 atoms, 525 k-points): from 12 s (bands at 94 k-points) to 28 s (bands at 320 k-points) on 4 vCPUs (AMD EPYC), summing to 80 s.", "r²SCAN single point with band energies (6 atoms, 525 k-points, bands at 606 k-points): 14 s on 16 vCPUs (AMD EPYC).", "BoltzTraP2, band interpolation and Boltzmann transport, 3 runs (6 atoms, 4 bands): from 4 s (94 irreducible k-points) to 5 s (606 irreducible k-points) on 4 vCPUs (AMD EPYC), summing to 13 s.", "Together these used 9.9 vCPU-minutes."]}}